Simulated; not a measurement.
{"formula": "RbY2AgSe4", "space_group": "Cmcm", "property": "refractive index and optical absorption", "method": {"name": "r²SCAN+rVV10 by independent particles, moved to HSE06's gap, without excitons, local fields, phonons or spin–orbit coupling", "program": "dft", "known_error": "In our tests on 54 crystals with direct gaps over 1.2 eV, it missed the refractive index measured below the gap by 3% on average, while Abbe numbers were about a quarter too high, and absorption near the edge was often only half the measured."}, "notes": ["The onsets share the error of HSE06's gap. In our tests on 80 compounds of Cu or Ag, HSE06 missed the measured gap by 0.35 eV on average, and was usually too narrow.", "Coordinates of k are in the reciprocal axes of the conventional cell.", "The remaining notes are on the crystal's structure and ground state.", "r²SCAN+rVV10 puts Cu's and Ag's filled d levels too high, so such a compound's gap is typically 0.6 to 1.1 eV too narrow, and can close."], "structure": {"cell": {"a": 4.195, "b": 14.08, "c": 14.696}, "sites": [["Rb", "4c", 0, 0.1195, 0.25], ["Ag", "4c", 0, 0.8371, 0.25], ["Y", "8f", 0, 0.3683, 0.0663], ["Se", "4a", 0, 0, 0], ["Se", "4c", 0, 0.4436, 0.25], ["Se", "8f", 0, 0.2645, 0.6022]], "relaxed_in": "r²SCAN+rVV10", "starting_structure": "a calculated one from the Alexandria database"}, "values": {"refractive_index_at_long_wavelengths": 2.48, "electronic_permittivity": 6.14, "refractive_index_at_589_nm": 2.68, "refractive_index_at_589_nm_by_polarisation": {"along a": 2.72, "along b": 2.62, "along c": 2.71}, "birefringence_at_long_wavelengths": 0.07, "birefringence_at_589_nm": 0.098, "abbe_number": null, "onset_of_direct_absorption_at_1_per_μm_eV": 2.38, "onset_above_band_gap_eV": 0.4, "onset_of_direct_absorption_at_10_per_μm_eV": 3.5, "direct_absorption_at_589_nm_per_μm": 0, "efficiency_of_an_ideal_solar_cell_0.5_μm_thick_by_direct_absorption_percent": 11.3}, "ground_state": {"method": "r²SCAN+rVV10", "program": "dft", "energy_above_hull_meV_per_atom": 19, "magnetic_order": "none"}, "notes_on_the_results": {"notes": ["Every transition is moved up by 0.53 eV, which makes the least direct gap 2.17 eV, as in HSE06. The band gap in HSE06 is 1.97 eV, and without phonons nothing is absorbed between the two.", "The transition across r²SCAN+rVV10's least direct gap, at the zone-boundary point k = (0, 1, 0), is forbidden or nearly so: its Kane energy 2|p|²/m is under 0.01 eV. The first transition at that point whose mean Kane energy is 1 eV or more lies 1.53 eV higher.", "Some polarisation reaches 1 per μm at 2.30 eV, and at 3.10 eV all of them do, a spread of 0.80 eV. By axis, it is first reached at 2.30 eV along a, 2.42 eV along b and 3.10 eV along c. In between, the strongest absorption falls back to 1.8 per μm, at 3.01 eV.", "Up to 9 eV, the mean ε₂, smoothed by 0.1 eV, has a peak of 9.9 at 4.1 eV.", "The mean index rises by 0.1718 from 656 to 486 nm, for an Abbe number of 9.8, which doesn't count, since the crystal absorbs at or near those wavelengths.", "Sunlight (AM1.5G) offers 15.2 mA/cm² above the band gap of 1.97 eV, of which a film 500 nm thick on a mirror, with no reflection at its front, absorbs 7.4 by direct transitions. With only the radiative loss of a perfect absorber with that gap, a film's efficiency would be 11.3%."]}, "run_times": {"this_property": ["HSE06 single point with band energies (16 atoms, 40 k-points, bands at 2 k-points): 32 s on 32 vCPUs (Intel Xeon).", "r²SCAN+rVV10 single point with independent-particle optics (16 atoms, 48 k-points, 24-point k-mesh for the optics, 212 bands, k·p interpolation between the k-points): 93 s on 4 vCPUs (Intel Xeon).", "r²SCAN+rVV10 single point with independent-particle optics (16 atoms, 48 k-points, 1 k-point for the optics, 49 empty bands): 38 s on 4 vCPUs (Intel Xeon).", "Together these used 26 vCPU-minutes."]}}